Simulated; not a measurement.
{"material": "Mo on 4H-SiC(0001)", "family": "contacts to silicon carbide", "design": {"semiconductor": "4H-SiC", "face": "(0001)", "contact": "Mo"}, "name": "Mo on 4H-SiC(0001)", "semiconductor": "4H-SiC", "semiconductor_face": "(0001)", "contact": "Mo", "contact_structure": "bcc", "contact_space_group": "Im-3m", "spin": "none, so any magnetic order is left out", "terminating_element": null, "segregated_element": null, "method": "Periodic cells of alternating semiconductor and contact, each with two interfaces and its own orientation of the contact, which takes the strain. The learned potential PET-MAD chose each cell's endings and arrangement. Our DFT code then relaxed all but the semiconductor's middle in r²SCAN (PAW, 480 eV). A barrier joins r²SCAN's Fermi level to the bulk's HSE06 band edges through the electrostatic potential in that middle, with spin–orbit coupling in the valence edge. It is the named face's, and the interface energy is the mean of that face's and the opposite one's. The interface energy is against the bulk semiconductor and the strained contact, whose strain energy is the learned potential's, at the chemical potentials given, and against the pure element for any added atoms. A relaxation has settled once its forces are under 0.12 eV/Å and the next step promises under 0.03 eV, or once they are under 0.35 eV/Å and two steps have gained under 0.03 eV.", "check_against_measurements": {"summary": "This method failed its comparison with measurements on such contacts. Against 8 published barriers of cleanly laid or reacted contacts on bare 6H-SiC, it was 0.39 eV off (root mean square), and 0.18 eV too high on average. Seven more, on oxygen-covered 3C-SiC, were 0.71 eV too low. Over all 15, the difference between two contacts was 0.51 eV off, which is worse than the 0.41 eV of predicting none, and had the right sign in only 12 of 23 pairs that differ by 0.2 eV or more. Most compounds, and interface energies, are unchecked. The calculated gaps are 0.11 to 0.14 eV under the measured ones in Hara's thesis (Kyoto University). So these values are this method's, and aren't known to be a real contact's.", "properties": {}}, "notes": ["on this polar face the barrier is rough, as the potential's slope in the semiconductor's middle is followed in a straight line to the face", "every interface is clean and at 0 K; the search lets the outer 3 to 4 Å of each crystal mix, which for a reactive metal can take up most or all of the contact, as that may be only 11 Å thick", "the search is short and can miss the lowest arrangement, and the barriers have no image lowering or band bending", "the k-mesh is shifted to leave out the zone's centre, so states at a band's very edge aren't sampled; a negative barrier means that the Fermi level lies in the band, and its size is rough", "VASP supplied the band edges' small steps from the k-mesh to the true extrema, and the spin–orbit shift", "the search could add or remove outer atoms, so the element that meets the contact needn't be the one that usually ends this face"], "electron_barrier_eV": 0.99, "hole_barrier_eV": 2.14, "hse06_band_gap_eV": 3.14, "interface_energy_J_per_m2": 1.85, "values_are": "means over the cells", "cells_without_a_result": 0, "barrier_standard_error_eV": 0.18, "barrier_standard_error_is": "from these cells' scatter", "chemical_potentials_against_the_elements_eV": {"Si": -0.36, "C": -0.36, "Mo": 0.0}, "cells": [{"contact_face": "(110)", "contact_strains_percent": [4.6, -2.4], "area_angstrom2": 57.4, "formula": "C63Mo46Si71", "electron_barrier_eV": 0.76, "hole_barrier_eV": 2.37, "interface_energy_J_per_m2": 1.78, "rough_electron_barrier_at_the_opposite_face_eV": 0.67, "k_mesh": [6, 4, 1], "largest_force_eV_per_angstrom": 0.095, "relaxation_settled": true, "thickest_mixed_layer_angstrom": 0.5, "contact_atoms": 46, "contact_atoms_over_3.6_angstrom_from_the_semiconductors": 28, "structure_from_the_learned_potential": {"lattice_angstrom": [[0.0, 5.327, 0.0], [-10.765, -2.664, 0.0], [2.951, 0.265, 37.549]], "species": ["Mo", "Mo", "Mo", "Mo", "Mo", "Mo", "Mo", "Mo", "Mo", "Mo", "Mo", "Mo", "Mo", "Mo", "Mo", "Mo", "Si", "Si", "Si", "Si", "Si", "Si", "Si", "C", "C", "C", "C", "C", "C", "C", "Si", "Si", "Si", "Si", "Si", "Si", "Si", "C", "C", "C", "C", "C", "C", "C", "Si", "Si", "Si", "Si", "Si", "Si", "Si", "C", "C", "C", "C", "C", "C", "C", "Si", "Si", "Si", "Si", "Si", "Si", "Si", "C", "C", "C", "C", "C", "C", "C", "Si", "Si", "Si", "Si", "Si", "Si", "Si", "C", "C", "C", "C", "C", "C", "C", "Si", "Si", "Si", "Si", "Si", "Si", "Si", "C", "C", "C", "C", "C", "C", "C", "Si", "Si", "Si", "Si", "Si", "Si", "Si", "C", "C", "C", "C", "C", "C", "C", "Si", "Si", "Si", "Si", "Si", "Si", "Si", "C", "C", "C", "C", "C", "C", "C", "Si", "Si", "Si", "Si", "Si", "Si", "Si", "C", "C", "C", "C", "C", "C", "C", "Si", "Si", "Si", "Si", "Si", "Si", "Si", "Mo", "Mo", "Mo", "Mo", "Mo", "Mo", "Si", "Mo", "Mo", "Mo", "Mo", "Mo", "Mo", "Mo", "Mo", "Mo", "Mo", "Mo", "Mo", "Mo", "Mo", "Mo", "Mo", "Mo", "Mo", "Mo", "Mo", "Mo", "Mo", "Mo", "Mo"], "cartesian_positions_angstrom": [[-6.14, -0.027, -16.422], [-4.787, 2.969, -16.411], [-7.488, 2.311, -16.405], [-3.464, 0.63, -16.395], [-8.806, -0.675, -16.388], [-2.13, 3.625, -16.365], [-10.146, 1.661, -16.357], [-0.756, 1.31, -16.329], [-5.481, 1.483, -14.182], [-6.782, -1.54, -14.167], [-1.475, -0.248, -14.151], [-0.048, 2.868, -14.159], [-4.187, -0.861, -14.12], [-8.081, 0.82, -14.107], [-2.812, 2.083, -14.083], [-9.469, -2.116, -14.08], [-6.145, -0.016, -12.319], [-4.554, 2.784, -12.29], [-7.768, 2.516, -12.281], [-3.03, 0.258, -12.248], [-9.276, -0.265, -12.251], [-1.548, 2.965, -12.21], [-10.76, 2.383, -12.203], [-6.152, -0.008, -10.431], [-4.614, 2.697, -10.41], [-7.695, 2.617, -10.412], [-9.231, -0.065, -10.392], [-3.072, 0.056, -10.378], [-1.544, 2.703, -10.357], [-10.77, 2.623, -10.355], [-6.143, 1.767, -9.784], [-7.68, -0.924, -9.777], [-4.609, -0.862, -9.769], [-0.013, 1.757, -9.755], [-9.225, 1.729, -9.754], [-3.081, 1.816, -9.737], [-1.552, 4.463, -9.706], [-6.148, 1.77, -7.902], [-7.684, -0.904, -7.899], [-4.614, -0.881, -7.89], [-0.005, 1.769, -7.879], [-9.224, 1.756, -7.882], [-3.08, 1.791, -7.867], [-1.546, 4.449, -7.848], [-7.682, 0.875, -7.248], [-6.147, 3.545, -7.248], [-9.226, -1.786, -7.246], [-4.614, 0.891, -7.238], [-10.767, 0.883, -7.232], [-1.542, 0.897, -7.221], [-3.083, 3.56, -7.222], [-1.539, 0.892, -5.342], [-9.227, -1.778, -5.358], [-10.765, 0.887, -5.349], [-6.15, 3.548, -5.359], [-7.686, 0.883, -5.359], [-3.079, 3.554, -5.343], [-4.614, 0.888, -5.353], [-10.764, -0.888, -4.718], [-7.688, -0.892, -4.723], [-9.225, 1.773, -4.722], [-4.617, -0.888, -4.718], [-6.152, 1.774, -4.722], [-1.538, 4.441, -4.717], [-3.078, 1.777, -4.716], [-10.765, -0.888, -2.836], [-7.69, -0.888, -2.836], [-9.227, 1.776, -2.836], [-4.614, -0.888, -2.836], [-6.152, 1.776, -2.836], [-1.538, 4.44, -2.836], [-3.076, 1.776, -2.836], [-9.227, 0.0, -2.205], [-6.152, 0.0, -2.205], [-7.69, 2.664, -2.205], [-3.076, 0.0, -2.205], [-4.614, 2.664, -2.205], [0.0, 0.0, -2.205], [-1.538, 2.664, -2.205], [-9.227, 0.0, -0.312], [-6.152, 0.0, -0.312], [-7.69, 2.664, -0.312], [-3.076, 0.0, -0.312], [-4.614, 2.664, -0.312], [0.0, 0.0, -0.312], [-1.538, 2.664, -0.312], [-10.765, -0.888, 0.312], [-7.69, -0.888, 0.312], [-9.227, 1.776, 0.312], [-4.614, -0.888, 0.312], [-6.152, 1.776, 0.312], [-1.538, 4.44, 0.312], [-3.076, 1.776, 0.312], [-10.765, -0.888, 2.199], [-7.69, -0.888, 2.199], [-9.227, 1.776, 2.199], [-4.614, -0.888, 2.199], [-6.152, 1.776, 2.199], [-1.538, 4.44, 2.199], [-3.076, 1.776, 2.199], [-1.538, 0.888, 2.83], [-9.227, -1.776, 2.83], [-10.765, 0.888, 2.83], [-6.152, 3.552, 2.83], [-7.69, 0.888, 2.83], [-3.076, 3.552, 2.83], [-4.614, 0.888, 2.83], [-1.536, 0.89, 4.728], [-9.228, -1.774, 4.732], [-10.764, 0.89, 4.732], [-6.151, 3.55, 4.733], [-7.692, 0.886, 4.736], [-3.072, 3.555, 4.73], [-4.613, 0.89, 4.732], [-10.766, -0.885, 5.347], [-7.69, -0.892, 5.35], [-9.229, 1.78, 5.35], [-4.612, -0.888, 5.34], [-6.155, 1.772, 5.347], [-1.533, 4.444, 5.345], [-3.072, 1.779, 5.339], [-4.608, -0.892, 7.239], [-3.07, 1.782, 7.238], [-10.769, -0.879, 7.248], [-1.53, 4.454, 7.247], [-9.231, 1.784, 7.252], [-6.154, 1.763, 7.253], [-7.691, -0.9, 7.256], [-4.612, 2.657, 7.845], [-3.072, 0.006, 7.85], [-6.15, -0.02, 7.86], [-1.536, 2.682, 7.862], [-9.229, 0.008, 7.862], [-7.692, 2.647, 7.884], [-10.76, -2.645, 7.886], [-4.603, 2.646, 9.742], [-9.228, 0.021, 9.757], [-3.069, 0.014, 9.75], [-6.144, -0.042, 9.767], [-1.534, 2.708, 9.768], [-10.756, -2.62, 9.798], [-7.692, 2.638, 9.81], [-3.059, 1.788, 10.35], [-4.586, -0.917, 10.35], [-6.121, 1.729, 10.359], [-7.716, -0.904, 10.384], [-1.528, 4.494, 10.391], [-10.756, -0.814, 10.407], [-9.252, 1.763, 10.453], [-6.12, -0.224, 12.3], [-4.585, 2.601, 12.309], [-3.143, 0.07, 12.307], [-1.702, 2.84, 12.326], [-0.004, 0.301, 12.34], [-7.575, 2.184, 12.377], [-8.654, -0.882, 12.74], [-3.872, 4.041, 14.398], [-5.22, 1.124, 14.414], [-2.497, 1.632, 14.417], [-6.587, 3.49, 14.463], [-10.554, -0.303, 14.468], [-1.16, 4.602, 14.478], [-7.894, 0.52, 14.603], [-9.252, 2.75, 14.637], [-0.51, 0.914, 16.713], [-9.93, 1.245, 16.758], [-3.193, 0.234, 16.676], [-1.841, 3.224, 16.683], [-5.86, -0.416, 16.715], [-4.535, 2.572, 16.673], [-8.562, -1.074, 16.769], [-7.196, 1.929, 16.757], [-1.177, 4.728, 18.943], [-10.59, -0.268, 18.959], [-3.855, 4.069, 18.926], [-2.522, 1.735, 18.925], [-6.543, 3.426, 18.964], [-5.2, 1.08, 18.942], [-9.24, 2.739, 18.969], [-7.893, 0.421, 18.972]]}, "structure_relaxed_in_r2scan": {"lattice_angstrom": [[0.0, 5.327, 0.0], [-10.765, -2.664, 0.0], [2.939, 0.224, 37.501]], "species": ["Mo", "Mo", "Mo", "Mo", "Mo", "Mo", "Mo", "Mo", "Mo", "Mo", "Mo", "Mo", "Mo", "Mo", "Mo", "Mo", "Si", "Si", "Si", "Si", "Si", "Si", "Si", "C", "C", "C", "C", "C", "C", "C", "Si", "Si", "Si", "Si", "Si", "Si", "Si", "C", "C", "C", "C", "C", "C", "C", "Si", "Si", "Si", "Si", "Si", "Si", "Si", "C", "C", "C", "C", "C", "C", "C", "Si", "Si", "Si", "Si", "Si", "Si", "Si", "C", "C", "C", "C", "C", "C", "C", "Si", "Si", "Si", "Si", "Si", "Si", "Si", "C", "C", "C", "C", "C", "C", "C", "Si", "Si", "Si", "Si", "Si", "Si", "Si", "C", "C", "C", "C", "C", "C", "C", "Si", "Si", "Si", "Si", "Si", "Si", "Si", "C", "C", "C", "C", "C", "C", "C", "Si", "Si", "Si", "Si", "Si", "Si", "Si", "C", "C", "C", "C", "C", "C", "C", "Si", "Si", "Si", "Si", "Si", "Si", "Si", "C", "C", "C", "C", "C", "C", "C", "Si", "Si", "Si", "Si", "Si", "Si", "Si", "Mo", "Mo", "Mo", "Mo", "Mo", "Mo", "Si", "Mo", "Mo", "Mo", "Mo", "Mo", "Mo", "Mo", "Mo", "Mo", "Mo", "Mo", "Mo", "Mo", "Mo", "Mo", "Mo", "Mo", "Mo", "Mo", "Mo", "Mo", "Mo", "Mo", "Mo"], "cartesian_positions_angstrom": [[-6.158, 0.001, -16.382], [-4.82, 2.969, -16.362], [-7.503, 2.352, -16.37], [-3.502, 0.645, -16.361], [-8.823, -0.644, -16.369], [-2.15, 3.646, -16.341], [-10.166, 1.682, -16.352], [-0.775, 1.328, -16.291], [-5.52, 1.488, -14.127], [-6.807, -1.481, -14.141], [-1.502, -0.251, -14.164], [-0.058, 2.909, -14.166], [-4.199, -0.888, -14.108], [-8.126, 0.885, -14.125], [-2.815, 2.05, -14.086], [-9.503, -2.063, -14.092], [-6.156, -0.006, -12.292], [-4.56, 2.767, -12.279], [-7.732, 2.551, -12.296], [-3.046, 0.233, -12.253], [-9.257, -0.245, -12.273], [-1.568, 2.957, -12.228], [-10.753, 2.373, -12.232], [-6.153, -0.002, -10.404], [-4.609, 2.698, -10.391], [-7.69, 2.624, -10.408], [-9.223, -0.056, -10.394], [-3.071, 0.056, -10.37], [-1.54, 2.703, -10.363], [-10.766, 2.625, -10.369], [-6.142, 1.775, -9.785], [-7.68, -0.921, -9.779], [-4.608, -0.86, -9.774], [-0.005, 1.76, -9.779], [-9.221, 1.734, -9.768], [-3.077, 1.817, -9.751], [-1.547, 4.464, -9.73], [-6.148, 1.775, -7.889], [-7.685, -0.898, -7.887], [-4.613, -0.877, -7.88], [-0.004, 1.768, -7.883], [-9.224, 1.759, -7.881], [-3.078, 1.792, -7.865], [-1.544, 4.45, -7.853], [-7.683, 0.88, -7.251], [-6.148, 3.55, -7.25], [-9.227, -1.785, -7.254], [-4.614, 0.895, -7.243], [-10.768, 0.883, -7.245], [-1.542, 0.896, -7.234], [-3.082, 3.562, -7.233], [-1.54, 0.892, -5.344], [-9.228, -1.778, -5.356], [-10.766, 0.886, -5.351], [-6.151, 3.552, -5.354], [-7.688, 0.886, -5.354], [-3.079, 3.556, -5.343], [-4.615, 0.89, -5.348], [-10.765, -0.888, -4.724], [-7.69, -0.889, -4.727], [-9.227, 1.774, -4.727], [-4.616, -0.885, -4.723], [-6.153, 1.777, -4.725], [-1.538, 4.441, -4.723], [-3.078, 1.779, -4.722], [-10.765, -0.888, -2.836], [-7.69, -0.888, -2.836], [-9.227, 1.776, -2.836], [-4.614, -0.888, -2.836], [-6.152, 1.776, -2.836], [-1.538, 4.44, -2.836], [-3.076, 1.776, -2.836], [-9.227, 0.0, -2.205], [-6.152, 0.0, -2.205], [-7.69, 2.664, -2.205], [-3.076, 0.0, -2.205], [-4.614, 2.664, -2.205], [0.0, 0.0, -2.205], [-1.538, 2.664, -2.205], [-9.227, 0.0, -0.312], [-6.152, 0.0, -0.312], [-7.69, 2.664, -0.312], [-3.076, 0.0, -0.312], [-4.614, 2.664, -0.312], [0.0, 0.0, -0.312], [-1.538, 2.664, -0.312], [-10.765, -0.888, 0.312], [-7.69, -0.888, 0.312], [-9.227, 1.776, 0.312], [-4.614, -0.888, 0.312], [-6.152, 1.776, 0.312], [-1.538, 4.44, 0.312], [-3.076, 1.776, 0.312], [-10.765, -0.888, 2.199], [-7.69, -0.888, 2.199], [-9.227, 1.776, 2.199], [-4.614, -0.888, 2.199], [-6.152, 1.776, 2.199], [-1.538, 4.44, 2.199], [-3.076, 1.776, 2.199], [-1.538, 0.888, 2.83], [-9.227, -1.776, 2.83], [-10.765, 0.888, 2.83], [-6.152, 3.552, 2.83], [-7.69, 0.888, 2.83], [-3.076, 3.552, 2.83], [-4.614, 0.888, 2.83], [-1.536, 0.89, 4.721], [-9.228, -1.773, 4.722], [-10.764, 0.891, 4.723], [-6.15, 3.549, 4.725], [-7.69, 0.887, 4.728], [-3.072, 3.553, 4.725], [-4.612, 0.887, 4.726], [-10.766, -0.885, 5.346], [-7.689, -0.892, 5.35], [-9.228, 1.781, 5.348], [-4.611, -0.89, 5.345], [-6.152, 1.773, 5.35], [-1.533, 4.445, 5.348], [-3.072, 1.776, 5.345], [-4.608, -0.897, 7.235], [-3.07, 1.777, 7.234], [-10.77, -0.878, 7.231], [-1.532, 4.452, 7.24], [-9.232, 1.783, 7.236], [-6.153, 1.765, 7.244], [-7.692, -0.898, 7.242], [-4.61, 2.652, 7.856], [-3.072, 0.002, 7.86], [-6.15, -0.019, 7.858], [-1.535, 2.68, 7.864], [-9.232, 0.009, 7.858], [-7.694, 2.648, 7.877], [-10.758, -2.643, 7.88], [-4.606, 2.641, 9.738], [-9.229, 0.021, 9.73], [-3.07, 0.009, 9.742], [-6.148, -0.039, 9.742], [-1.536, 2.707, 9.747], [-10.757, -2.61, 9.772], [-7.697, 2.647, 9.782], [-3.051, 1.784, 10.368], [-4.592, -0.917, 10.366], [-6.132, 1.73, 10.374], [-7.722, -0.897, 10.383], [-1.518, 4.489, 10.399], [-10.752, -0.802, 10.416], [-9.255, 1.758, 10.452], [-6.167, -0.225, 12.278], [-4.616, 2.591, 12.269], [-3.148, 0.065, 12.276], [-1.636, 2.831, 12.3], [0.032, 0.26, 12.299], [-7.608, 2.153, 12.405], [-8.687, -0.91, 12.738], [-3.904, 3.997, 14.427], [-5.233, 1.072, 14.439], [-2.559, 1.603, 14.442], [-6.6, 3.455, 14.461], [-10.644, -0.322, 14.46], [-1.218, 4.593, 14.461], [-7.932, 0.495, 14.604], [-9.298, 2.711, 14.618], [-0.546, 0.896, 16.712], [-9.982, 1.227, 16.749], [-3.225, 0.2, 16.676], [-1.883, 3.202, 16.691], [-5.904, -0.44, 16.711], [-4.574, 2.547, 16.67], [-8.595, -1.093, 16.763], [-7.228, 1.912, 16.75], [-1.216, 4.699, 18.938], [-10.623, -0.3, 18.955], [-3.887, 4.05, 18.925], [-2.561, 1.707, 18.919], [-6.59, 3.408, 18.947], [-5.235, 1.061, 18.928], [-9.281, 2.707, 18.937], [-7.94, 0.406, 18.942]]}}, {"contact_face": "(211)", "contact_strains_percent": [3.5, -2.4], "area_angstrom2": 24.6, "formula": "C24Mo18Si27", "electron_barrier_eV": 0.99, "hole_barrier_eV": 2.15, "interface_energy_J_per_m2": 1.78, "rough_electron_barrier_at_the_opposite_face_eV": 2.43, "k_mesh": [6, 6, 1], "largest_force_eV_per_angstrom": 0.112, "relaxation_settled": true, "thickest_mixed_layer_angstrom": 0.3, "contact_atoms": 18, "contact_atoms_over_3.6_angstrom_from_the_semiconductors": 9, "structure_from_the_learned_potential": {"lattice_angstrom": [[0.0, 5.327, 0.0], [-4.614, -2.664, 0.0], [1.48, -0.027, 33.922]], "species": ["Mo", "Mo", "Mo", "Mo", "Mo", "Si", "Si", "C", "C", "C", "Si", "Si", "Si", "C", "C", "C", "Si", "Si", "Si", "C", "C", "C", "Si", "Si", "Si", "C", "C", "C", "Si", "Si", "Si", "C", "C", "C", "Si", "Si", "Si", "C", "C", "C", "Si", "Si", "Si", "C", "C", "C", "Si", "Si", "Si", "C", "C", "C", "Si", "Si", "Si", "Mo", "Si", "Mo", "Mo", "Mo", "Mo", "Mo", "Mo", "Mo", "Mo", "Mo", "Mo", "Mo", "Mo"], "cartesian_positions_angstrom": [[-0.501, 1.483, -12.758], [-2.775, 0.172, -12.732], [-2.452, 3.083, -11.502], [-0.093, 4.325, -11.5], [-4.503, -0.824, -10.191], [-1.748, -0.605, -9.686], [-2.935, 1.452, -9.687], [-4.615, -0.89, -7.931], [-1.541, -0.883, -7.832], [-3.072, 1.769, -7.831], [-0.004, 3.527, -7.273], [-3.097, -1.77, -7.273], [-1.51, 0.903, -7.233], [-1.53, 0.891, -5.337], [-3.08, -1.776, -5.357], [-4.615, 0.883, -5.356], [-4.61, -0.887, -4.727], [-1.538, 4.436, -4.736], [-3.078, 1.776, -4.736], [-4.614, -0.888, -2.836], [-1.538, 4.44, -2.836], [-3.076, 1.776, -2.836], [-3.076, 0.0, -2.205], [0.0, 0.0, -2.205], [-1.538, 2.664, -2.205], [-3.076, 0.0, -0.312], [0.0, 0.0, -0.312], [-1.538, 2.664, -0.312], [-4.614, -0.888, 0.312], [-1.538, 4.44, 0.312], [-3.076, 1.776, 0.312], [-4.614, -0.888, 2.199], [-1.538, 4.44, 2.199], [-3.076, 1.776, 2.199], [-1.538, 0.888, 2.83], [-3.076, -1.776, 2.83], [-4.614, 0.888, 2.83], [-1.538, 0.888, 4.729], [-3.077, -1.774, 4.729], [-4.612, 0.891, 4.729], [-4.617, -0.884, 5.346], [-1.538, 4.437, 5.347], [-3.072, 1.779, 5.352], [-1.537, 4.434, 7.239], [-0.006, 1.782, 7.238], [-3.068, 1.782, 7.255], [-0.009, 0.008, 7.855], [-3.075, -0.01, 7.855], [-1.527, 2.672, 7.894], [-3.081, -0.019, 9.74], [-0.021, 0.009, 9.74], [-1.528, 2.675, 9.816], [-3.112, 1.758, 10.298], [-4.571, -0.92, 10.453], [-1.547, -0.828, 10.457], [-1.59, 2.626, 12.213], [-3.933, 1.28, 12.557], [-3.606, -1.216, 13.413], [-1.319, 0.143, 13.407], [-0.874, 3.042, 14.76], [-3.171, 1.719, 14.812], [-0.519, 0.586, 15.994], [-2.822, -0.742, 15.986], [-0.131, 3.472, 17.314], [-2.427, 2.154, 17.321], [-4.353, -1.624, 18.614], [-2.044, -0.29, 18.64], [-3.989, 1.254, 19.882], [-1.679, 2.582, 19.892]]}, "structure_relaxed_in_r2scan": {"lattice_angstrom": [[0.0, 5.327, 0.0], [-4.614, -2.664, 0.0], [1.498, 0.003, 33.897]], "species": ["Mo", "Mo", "Mo", "Mo", "Mo", "Si", "Si", "C", "C", "C", "Si", "Si", "Si", "C", "C", "C", "Si", "Si", "Si", "C", "C", "C", "Si", "Si", "Si", "C", "C", "C", "Si", "Si", "Si", "C", "C", "C", "Si", "Si", "Si", "C", "C", "C", "Si", "Si", "Si", "C", "C", "C", "Si", "Si", "Si", "C", "C", "C", "Si", "Si", "Si", "Mo", "Si", "Mo", "Mo", "Mo", "Mo", "Mo", "Mo", "Mo", "Mo", "Mo", "Mo", "Mo", "Mo"], "cartesian_positions_angstrom": [[-0.49, 1.483, -12.77], [-2.754, 0.18, -12.766], [-2.431, 3.089, -11.507], [-0.073, 4.32, -11.495], [-4.476, -0.804, -10.197], [-1.712, -0.586, -9.664], [-2.901, 1.475, -9.662], [-4.614, -0.888, -7.946], [-1.534, -0.875, -7.826], [-3.062, 1.773, -7.825], [0.005, 3.534, -7.27], [-3.089, -1.762, -7.269], [-1.508, 0.905, -7.218], [-1.532, 0.892, -5.329], [-3.083, -1.774, -5.355], [-4.616, 0.881, -5.355], [-4.611, -0.887, -4.724], [-1.539, 4.436, -4.735], [-3.079, 1.777, -4.735], [-4.614, -0.888, -2.836], [-1.538, 4.44, -2.836], [-3.076, 1.776, -2.836], [-3.076, 0.0, -2.205], [0.0, 0.0, -2.205], [-1.538, 2.664, -2.205], [-3.076, 0.0, -0.312], [0.0, 0.0, -0.312], [-1.538, 2.664, -0.312], [-4.614, -0.888, 0.312], [-1.538, 4.44, 0.312], [-3.076, 1.776, 0.312], [-4.614, -0.888, 2.199], [-1.538, 4.44, 2.199], [-3.076, 1.776, 2.199], [-1.538, 0.888, 2.83], [-3.076, -1.776, 2.83], [-4.614, 0.888, 2.83], [-1.542, 0.885, 4.731], [-3.08, -1.778, 4.731], [-4.614, 0.887, 4.732], [-4.621, -0.888, 5.346], [-1.542, 4.433, 5.346], [-3.075, 1.776, 5.353], [-1.544, 4.429, 7.24], [-0.013, 1.776, 7.24], [-3.076, 1.775, 7.257], [-0.017, 0.001, 7.858], [-3.084, -0.016, 7.858], [-1.535, 2.666, 7.895], [-3.096, -0.025, 9.739], [-0.033, -0.004, 9.74], [-1.546, 2.662, 9.835], [-3.137, 1.742, 10.305], [-4.576, -0.943, 10.47], [-1.569, -0.823, 10.479], [-1.587, 2.618, 12.213], [-3.927, 1.282, 12.552], [-3.62, -1.225, 13.399], [-1.324, 0.135, 13.383], [-0.826, 3.068, 14.756], [-3.12, 1.737, 14.798], [-0.491, 0.618, 16.012], [-2.77, -0.75, 15.992], [-0.071, 3.497, 17.301], [-2.398, 2.171, 17.296], [-4.326, -1.594, 18.578], [-2.013, -0.272, 18.608], [-3.962, 1.286, 19.849], [-1.663, 2.608, 19.855]]}}, {"contact_face": "(110)", "contact_strains_percent": [-0.4, -2.4], "area_angstrom2": 41.0, "formula": "C45Mo35Si51", "electron_barrier_eV": 1.51, "hole_barrier_eV": 1.63, "interface_energy_J_per_m2": 2.04, "rough_electron_barrier_at_the_opposite_face_eV": 0.67, "k_mesh": [6, 4, 1], "largest_force_eV_per_angstrom": 0.113, "relaxation_settled": true, "thickest_mixed_layer_angstrom": 0.1, "contact_atoms": 35, "contact_atoms_over_3.6_angstrom_from_the_semiconductors": 20, "structure_from_the_learned_potential": {"lattice_angstrom": [[0.0, 5.327, 0.0], [-7.689, -2.664, 0.0], [2.789, -0.416, 38.27]], "species": ["Mo", "Mo", "Mo", "Mo", "Mo", "Mo", "Mo", "Mo", "Mo", "Mo", "Mo", "Mo", "Si", "Si", "Si", "Si", "Si", "C", "C", "C", "C", "C", "Si", "Si", "Si", "Si", "Si", "C", "C", "C", "C", "C", "Si", "Si", "Si", "Si", "Si", "C", "C", "C", "C", "C", "Si", "Si", "Si", "Si", "Si", "C", "C", "C", "C", "C", "Si", "Si", "Si", "Si", "Si", "C", "C", "C", "C", "C", "Si", "Si", "Si", "Si", "Si", "C", "C", "C", "C", "C", "Si", "Si", "Si", "Si", "Si", "C", "C", "C", "C", "C", "Si", "Si", "Si", "Si", "Si", "C", "C", "C", "C", "C", "Si", "Si", "Si", "Si", "Si", "C", "C", "C", "C", "C", "Si", "Si", "Si", "Si", "Si", "Mo", "Mo", "Mo", "Mo", "Mo", "Si", "Mo", "Mo", "Mo", "Mo", "Mo", "Mo", "Mo", "Mo", "Mo", "Mo", "Mo", "Mo", "Mo", "Mo", "Mo", "Mo", "Mo", "Mo"], "cartesian_positions_angstrom": [[-2.489, 1.373, -16.537], [-7.602, 2.296, -16.53], [-2.488, 4.052, -16.505], [-5.064, 3.123, -16.501], [-5.051, 0.481, -16.498], [-7.603, -0.387, -16.491], [-1.153, 3.254, -14.317], [-3.842, -0.472, -14.266], [-3.682, 2.223, -14.245], [-6.362, -1.319, -14.22], [-1.247, 0.556, -14.197], [-6.31, 1.382, -14.182], [-7.618, 2.466, -12.314], [-4.939, 2.864, -12.298], [-1.837, 2.364, -12.251], [-5.745, 0.02, -12.23], [-2.979, 0.326, -12.203], [-7.681, 2.624, -10.427], [-4.652, 2.688, -10.405], [-1.563, 2.643, -10.393], [-6.112, 0.006, -10.384], [-3.064, 0.011, -10.346], [-7.68, -0.903, -9.816], [-1.534, 4.425, -9.772], [-6.15, 1.773, -9.742], [-3.102, 1.787, -9.738], [-4.6, -0.887, -9.726], [-7.687, -0.895, -7.919], [-1.534, 4.431, -7.891], [-6.153, 1.772, -7.873], [-3.088, 1.783, -7.867], [-4.61, -0.889, -7.86], [-1.536, 0.885, -7.254], [-7.69, 0.878, -7.248], [-6.156, -1.777, -7.24], [-3.072, 3.554, -7.226], [-4.616, 0.888, -7.224], [-1.536, 0.887, -5.362], [-6.154, -1.776, -5.353], [-7.69, 0.883, -5.357], [-3.073, 3.553, -5.344], [-4.615, 0.888, -5.343], [-7.691, -0.889, -4.721], [-4.615, -0.889, -4.718], [-6.154, 1.775, -4.72], [-1.535, 4.44, -4.722], [-3.073, 1.774, -4.72], [-7.69, -0.888, -2.836], [-4.614, -0.888, -2.836], [-6.152, 1.776, -2.836], [-1.538, 4.44, -2.836], [-3.076, 1.776, -2.836], [-6.152, 0.0, -2.205], [-3.076, 0.0, -2.205], [-4.614, 2.664, -2.205], [0.0, 0.0, -2.205], [-1.538, 2.664, -2.205], [-6.152, 0.0, -0.312], [-3.076, 0.0, -0.312], [-4.614, 2.664, -0.312], [0.0, 0.0, -0.312], [-1.538, 2.664, -0.312], [-7.69, -0.888, 0.312], [-4.614, -0.888, 0.312], [-6.152, 1.776, 0.312], [-1.538, 4.44, 0.312], [-3.076, 1.776, 0.312], [-7.69, -0.888, 2.199], [-4.614, -0.888, 2.199], [-6.152, 1.776, 2.199], [-1.538, 4.44, 2.199], [-3.076, 1.776, 2.199], [-1.538, 0.888, 2.83], [-6.152, -1.776, 2.83], [-7.69, 0.888, 2.83], [-3.076, 3.552, 2.83], [-4.614, 0.888, 2.83], [-1.54, 0.89, 4.726], [-6.15, -1.773, 4.725], [-7.688, 0.892, 4.725], [-3.073, 3.549, 4.728], [-4.613, 0.887, 4.728], [-7.691, -0.886, 5.344], [-4.608, -0.891, 5.35], [-6.15, 1.78, 5.348], [-1.537, 4.442, 5.35], [-3.078, 1.774, 5.356], [-0.004, 1.782, 7.229], [-6.152, 1.784, 7.237], [-1.537, 4.446, 7.243], [-3.082, 1.774, 7.253], [-4.605, -0.894, 7.247], [-6.15, 0.003, 7.845], [-1.542, 2.669, 7.865], [-7.688, -2.652, 7.87], [-4.62, 2.658, 7.885], [-3.07, -0.001, 7.883], [-6.145, 0.004, 9.717], [-1.549, 2.67, 9.754], [-7.686, -2.646, 9.77], [-3.07, -0.011, 9.804], [-4.626, 2.654, 9.813], [-4.632, -0.883, 10.382], [-7.689, -0.834, 10.404], [-6.189, 1.75, 10.421], [-3.069, 1.764, 10.435], [-1.502, 4.424, 10.438], [-2.27, 0.107, 12.74], [-4.826, 1.905, 12.736], [-7.407, -1.733, 12.802], [-2.254, 2.779, 12.782], [-7.298, 0.887, 12.79], [-4.839, -0.774, 12.878], [-0.978, 4.517, 14.973], [-3.56, 0.948, 14.955], [-3.513, 3.633, 14.962], [-0.974, 1.827, 14.977], [-6.065, 2.763, 14.973], [-6.106, 0.082, 14.99], [-7.388, -1.704, 17.246], [-4.818, -0.809, 17.25], [-2.254, 0.076, 17.245], [-7.377, 0.97, 17.22], [-4.813, 1.858, 17.24], [-2.266, 2.731, 17.22], [-6.102, 2.74, 19.508], [-3.534, 3.633, 19.498], [-0.992, 4.501, 19.504], [-6.1, 0.08, 19.494], [-3.541, 0.967, 19.501], [-0.969, 1.849, 19.505]]}, "structure_relaxed_in_r2scan": {"lattice_angstrom": [[0.0, 5.327, 0.0], [-7.689, -2.664, 0.0], [2.807, -0.409, 38.249]], "species": ["Mo", "Mo", "Mo", "Mo", "Mo", "Mo", "Mo", "Mo", "Mo", "Mo", "Mo", "Mo", "Si", "Si", "Si", "Si", "Si", "C", "C", "C", "C", "C", "Si", "Si", "Si", "Si", "Si", "C", "C", "C", "C", "C", "Si", "Si", "Si", "Si", "Si", "C", "C", "C", "C", "C", "Si", "Si", "Si", "Si", "Si", "C", "C", "C", "C", "C", "Si", "Si", "Si", "Si", "Si", "C", "C", "C", "C", "C", "Si", "Si", "Si", "Si", "Si", "C", "C", "C", "C", "C", "Si", "Si", "Si", "Si", "Si", "C", "C", "C", "C", "C", "Si", "Si", "Si", "Si", "Si", "C", "C", "C", "C", "C", "Si", "Si", "Si", "Si", "Si", "C", "C", "C", "C", "C", "Si", "Si", "Si", "Si", "Si", "Mo", "Mo", "Mo", "Mo", "Mo", "Si", "Mo", "Mo", "Mo", "Mo", "Mo", "Mo", "Mo", "Mo", "Mo", "Mo", "Mo", "Mo", "Mo", "Mo", "Mo", "Mo", "Mo", "Mo"], "cartesian_positions_angstrom": [[-2.483, 1.397, -16.516], [-7.595, 2.317, -16.508], [-2.479, 4.068, -16.478], [-5.063, 3.148, -16.479], [-5.043, 0.497, -16.483], [-7.603, -0.362, -16.467], [-1.14, 3.288, -14.288], [-3.862, -0.466, -14.26], [-3.68, 2.248, -14.238], [-6.368, -1.323, -14.196], [-1.24, 0.582, -14.184], [-6.317, 1.386, -14.163], [-7.626, 2.436, -12.318], [-4.906, 2.895, -12.292], [-1.859, 2.362, -12.241], [-5.783, 0.023, -12.223], [-2.952, 0.291, -12.201], [-7.679, 2.619, -10.428], [-4.648, 2.693, -10.396], [-1.562, 2.639, -10.392], [-6.11, 0.007, -10.373], [-3.061, 0.007, -10.343], [-7.681, -0.908, -9.823], [-1.53, 4.422, -9.776], [-6.15, 1.776, -9.746], [-3.098, 1.785, -9.742], [-4.6, -0.886, -9.725], [-7.687, -0.896, -7.914], [-1.534, 4.43, -7.886], [-6.152, 1.773, -7.868], [-3.09, 1.782, -7.864], [-4.608, -0.887, -7.853], [-1.537, 0.884, -7.257], [-7.689, 0.878, -7.249], [-6.155, -1.778, -7.241], [-3.072, 3.553, -7.229], [-4.617, 0.889, -7.225], [-1.537, 0.886, -5.36], [-6.154, -1.776, -5.351], [-7.69, 0.882, -5.355], [-3.074, 3.553, -5.344], [-4.615, 0.889, -5.342], [-7.691, -0.89, -4.721], [-4.615, -0.888, -4.718], [-6.154, 1.774, -4.72], [-1.536, 4.439, -4.722], [-3.074, 1.775, -4.72], [-7.69, -0.888, -2.836], [-4.614, -0.888, -2.836], [-6.152, 1.776, -2.836], [-1.538, 4.44, -2.836], [-3.076, 1.776, -2.836], [-6.152, 0.0, -2.205], [-3.076, 0.0, -2.205], [-4.614, 2.664, -2.205], [0.0, 0.0, -2.205], [-1.538, 2.664, -2.205], [-6.152, 0.0, -0.312], [-3.076, 0.0, -0.312], [-4.614, 2.664, -0.312], [0.0, 0.0, -0.312], [-1.538, 2.664, -0.312], [-7.69, -0.888, 0.312], [-4.614, -0.888, 0.312], [-6.152, 1.776, 0.312], [-1.538, 4.44, 0.312], [-3.076, 1.776, 0.312], [-7.69, -0.888, 2.199], [-4.614, -0.888, 2.199], [-6.152, 1.776, 2.199], [-1.538, 4.44, 2.199], [-3.076, 1.776, 2.199], [-1.538, 0.888, 2.83], [-6.152, -1.776, 2.83], [-7.69, 0.888, 2.83], [-3.076, 3.552, 2.83], [-4.614, 0.888, 2.83], [-1.544, 0.885, 4.722], [-6.155, -1.779, 4.721], [-7.693, 0.886, 4.721], [-3.078, 3.545, 4.722], [-4.616, 0.881, 4.725], [-7.696, -0.891, 5.346], [-4.615, -0.898, 5.352], [-6.154, 1.773, 5.348], [-1.542, 4.436, 5.348], [-3.082, 1.77, 5.354], [-0.011, 1.771, 7.226], [-6.157, 1.769, 7.232], [-1.546, 4.433, 7.232], [-3.087, 1.766, 7.247], [-4.615, -0.906, 7.243], [-6.159, -0.011, 7.852], [-1.547, 2.659, 7.868], [-7.698, -2.668, 7.862], [-4.627, 2.644, 7.888], [-3.078, -0.011, 7.876], [-6.155, -0.018, 9.719], [-1.544, 2.649, 9.756], [-7.706, -2.672, 9.746], [-3.086, -0.022, 9.783], [-4.633, 2.64, 9.825], [-4.638, -0.889, 10.39], [-7.688, -0.876, 10.429], [-6.211, 1.735, 10.425], [-3.067, 1.747, 10.448], [-1.522, 4.413, 10.443], [-2.22, 0.118, 12.772], [-4.821, 1.98, 12.742], [-7.405, -1.672, 12.864], [-2.198, 2.8, 12.748], [-7.268, 0.923, 12.793], [-4.845, -0.693, 12.859], [-0.962, 4.532, 14.994], [-3.539, 0.966, 14.944], [-3.497, 3.648, 14.948], [-0.963, 1.861, 14.999], [-6.038, 2.776, 15.0], [-6.09, 0.118, 15.007], [-7.366, -1.679, 17.245], [-4.794, -0.791, 17.269], [-2.232, 0.102, 17.244], [-7.362, 0.994, 17.236], [-4.795, 1.88, 17.228], [-2.241, 2.759, 17.23], [-6.081, 2.754, 19.524], [-3.513, 3.66, 19.487], [-0.97, 4.529, 19.508], [-6.079, 0.105, 19.494], [-3.518, 0.995, 19.514], [-0.945, 1.873, 19.51]]}}, {"contact_face": "(110)", "contact_strains_percent": [5.7, -5.3], "area_angstrom2": 49.2, "formula": "C54Mo40Si61", "electron_barrier_eV": 0.71, "hole_barrier_eV": 2.42, "interface_energy_J_per_m2": 1.8, "rough_electron_barrier_at_the_opposite_face_eV": 0.61, "k_mesh": [6, 4, 1], "largest_force_eV_per_angstrom": 0.093, "relaxation_settled": true, "thickest_mixed_layer_angstrom": 0.5, "contact_atoms": 40, "contact_atoms_over_3.6_angstrom_from_the_semiconductors": 24, "structure_from_the_learned_potential": {"lattice_angstrom": [[0.0, 5.327, 0.0], [-9.227, 0.0, 0.0], [1.869, 1.999, 37.668]], "species": ["Mo", "Mo", "Mo", "Mo", "Mo", "Mo", "Mo", "Mo", "Mo", "Mo", "Mo", "Mo", "Mo", "Mo", "Si", "Si", "Si", "Si", "Si", "Si", "C", "C", "C", "C", "C", "C", "Si", "Si", "Si", "Si", "Si", "Si", "C", "C", "C", "C", "C", "C", "Si", "Si", "Si", "Si", "Si", "Si", "C", "C", "C", "C", "C", "C", "Si", "Si", "Si", "Si", "Si", "Si", "C", "C", "C", "C", "C", "C", "Si", "Si", "Si", "Si", "Si", "Si", "C", "C", "C", "C", "C", "C", "Si", "Si", "Si", "Si", "Si", "Si", "C", "C", "C", "C", "C", "C", "Si", "Si", "Si", "Si", "Si", "Si", "C", "C", "C", "C", "C", "C", "Si", "Si", "Si", "Si", "Si", "Si", "C", "C", "C", "C", "C", "C", "Si", "Si", "Si", "Si", "Si", "Si", "C", "C", "C", "C", "C", "C", "Si", "Si", "Si", "Si", "Si", "Si", "Mo", "Mo", "Mo", "Mo", "Mo", "Si", "Mo", "Mo", "Mo", "Mo", "Mo", "Mo", "Mo", "Mo", "Mo", "Mo", "Mo", "Mo", "Mo", "Mo", "Mo", "Mo", "Mo", "Mo", "Mo", "Mo", "Mo"], "cartesian_positions_angstrom": [[-0.105, 0.185, -16.437], [-1.436, 2.466, -16.436], [-8.029, 3.227, -16.43], [-2.744, 4.751, -16.43], [-6.726, 0.932, -16.404], [-4.05, 1.717, -16.399], [-5.387, 3.988, -16.364], [-0.771, 3.993, -14.182], [-6.087, 2.418, -14.156], [-4.69, 0.234, -14.153], [-2.05, 0.934, -14.137], [-8.719, 1.721, -14.134], [-7.4, 4.714, -14.087], [-3.371, 3.264, -14.082], [-1.519, 2.556, -12.303], [-0.009, 0.091, -12.299], [-3.116, 5.058, -12.262], [-7.65, 2.922, -12.251], [-4.606, 2.355, -12.21], [-6.185, 0.308, -12.208], [-1.533, 2.636, -10.422], [-0.006, 0.018, -10.414], [-3.076, 5.27, -10.403], [-7.689, 2.713, -10.381], [-4.615, 2.62, -10.364], [-6.165, 0.037, -10.36], [-4.626, 4.421, -9.767], [-1.53, 4.416, -9.774], [-3.065, 1.737, -9.766], [-9.22, 1.786, -9.765], [-7.7, 4.472, -9.74], [-6.165, 1.796, -9.71], [-1.534, 4.428, -7.897], [-3.07, 1.76, -7.891], [-4.619, 4.432, -7.888], [-9.225, 1.776, -7.888], [-7.695, 4.45, -7.869], [-6.159, 1.784, -7.851], [-3.075, 3.543, -7.249], [-1.533, 0.879, -7.244], [-4.613, 0.883, -7.238], [-9.228, 3.549, -7.236], [-6.155, 3.559, -7.225], [-7.695, 0.893, -7.222], [-9.228, 3.55, -5.351], [-1.536, 0.884, -5.357], [-6.152, 3.555, -5.344], [-7.691, 0.89, -5.343], [-3.075, 3.549, -5.36], [-4.612, 0.886, -5.353], [-7.692, 4.44, -4.716], [-9.23, 1.775, -4.718], [-4.612, 4.439, -4.72], [-6.15, 1.776, -4.719], [-1.539, 4.437, -4.722], [-3.074, 1.774, -4.723], [-7.69, 4.44, -2.836], [-9.227, 1.776, -2.836], [-4.614, 4.44, -2.836], [-6.152, 1.776, -2.836], [-1.538, 4.44, -2.836], [-3.076, 1.776, -2.836], [-6.152, 5.327, -2.205], [-7.69, 2.664, -2.205], [-3.076, 5.327, -2.205], [-4.614, 2.664, -2.205], [0.0, 0.0, -2.205], [-1.538, 2.664, -2.205], [-6.152, 5.327, -0.312], [-7.69, 2.664, -0.312], [-3.076, 5.327, -0.312], [-4.614, 2.664, -0.312], [0.0, 0.0, -0.312], [-1.538, 2.664, -0.312], [-7.69, 4.44, 0.312], [-9.227, 1.776, 0.312], [-4.614, 4.44, 0.312], [-6.152, 1.776, 0.312], [-1.538, 4.44, 0.312], [-3.076, 1.776, 0.312], [-7.69, 4.44, 2.199], [-9.227, 1.776, 2.199], [-4.614, 4.44, 2.199], [-6.152, 1.776, 2.199], [-1.538, 4.44, 2.199], [-3.076, 1.776, 2.199], [-9.227, 3.552, 2.83], [-1.538, 0.888, 2.83], [-6.152, 3.552, 2.83], [-7.69, 0.888, 2.83], [-3.076, 3.552, 2.83], [-4.614, 0.888, 2.83], [-9.229, 3.551, 4.736], [-1.537, 0.89, 4.732], [-6.152, 3.554, 4.734], [-7.689, 0.887, 4.733], [-3.074, 3.555, 4.732], [-4.612, 0.892, 4.73], [-7.693, 4.438, 5.35], [-9.226, 1.773, 5.349], [-4.612, 4.445, 5.34], [-6.152, 1.777, 5.344], [-1.537, 4.444, 5.349], [-3.074, 1.779, 5.343], [-3.074, 1.784, 7.242], [-4.611, 4.449, 7.241], [-6.15, 1.777, 7.245], [-9.223, 1.768, 7.251], [-1.537, 4.447, 7.254], [-7.694, 4.432, 7.257], [-4.613, 2.675, 7.849], [-6.156, 5.325, 7.853], [-1.528, 2.666, 7.857], [-3.075, 0.013, 7.863], [-7.691, 2.652, 7.877], [-9.226, 5.325, 7.888], [-1.514, 2.67, 9.753], [-4.607, 2.691, 9.748], [-6.158, 5.319, 9.751], [-7.689, 2.629, 9.78], [-3.07, 0.03, 9.788], [-9.229, 5.318, 9.802], [-3.05, 1.845, 10.351], [-6.125, 1.761, 10.351], [-4.614, 4.474, 10.353], [-7.682, 4.398, 10.39], [-1.548, 4.426, 10.394], [-0.02, 1.762, 10.476], [-7.594, 2.498, 12.285], [-4.624, 2.794, 12.294], [-6.159, 5.309, 12.298], [-9.207, 5.066, 12.318], [-3.279, 0.367, 12.353], [-2.106, 3.501, 12.723], [-6.81, 3.794, 14.412], [-5.487, 1.427, 14.426], [-0.237, 2.99, 14.457], [-4.159, 4.408, 14.486], [-8.125, 0.784, 14.482], [-2.861, 2.082, 14.595], [-1.522, 5.228, 14.601], [-8.777, 4.463, 16.74], [-7.469, 2.196, 16.718], [-6.15, 5.229, 16.721], [-2.198, 3.7, 16.788], [-0.863, 1.425, 16.786], [-4.85, 2.949, 16.741], [-3.535, 0.652, 16.774], [-0.214, 2.948, 19.009], [-8.117, 0.67, 19.002], [-6.809, 3.713, 18.997], [-2.866, 2.189, 19.02], [-1.545, 5.234, 19.018], [-5.492, 1.42, 19.006], [-4.181, 4.46, 19.018]]}, "structure_relaxed_in_r2scan": {"lattice_angstrom": [[0.0, 5.327, 0.0], [-9.227, 0.0, 0.0], [1.845, 2.003, 37.646]], "species": ["Mo", "Mo", "Mo", "Mo", "Mo", "Mo", "Mo", "Mo", "Mo", "Mo", "Mo", "Mo", "Mo", "Mo", "Si", "Si", "Si", "Si", "Si", "Si", "C", "C", "C", "C", "C", "C", "Si", "Si", "Si", "Si", "Si", "Si", "C", "C", "C", "C", "C", "C", "Si", "Si", "Si", "Si", "Si", "Si", "C", "C", "C", "C", "C", "C", "Si", "Si", "Si", "Si", "Si", "Si", "C", "C", "C", "C", "C", "C", "Si", "Si", "Si", "Si", "Si", "Si", "C", "C", "C", "C", "C", "C", "Si", "Si", "Si", "Si", "Si", "Si", "C", "C", "C", "C", "C", "C", "Si", "Si", "Si", "Si", "Si", "Si", "C", "C", "C", "C", "C", "C", "Si", "Si", "Si", "Si", "Si", "Si", "C", "C", "C", "C", "C", "C", "Si", "Si", "Si", "Si", "Si", "Si", "C", "C", "C", "C", "C", "C", "Si", "Si", "Si", "Si", "Si", "Si", "Mo", "Mo", "Mo", "Mo", "Mo", "Si", "Mo", "Mo", "Mo", "Mo", "Mo", "Mo", "Mo", "Mo", "Mo", "Mo", "Mo", "Mo", "Mo", "Mo", "Mo", "Mo", "Mo", "Mo", "Mo", "Mo", "Mo"], "cartesian_positions_angstrom": [[-0.113, 0.194, -16.398], [-1.439, 2.487, -16.398], [-8.048, 3.231, -16.406], [-2.742, 4.767, -16.401], [-6.734, 0.939, -16.389], [-4.058, 1.719, -16.376], [-5.399, 3.985, -16.326], [-0.783, 4.0, -14.15], [-6.099, 2.41, -14.178], [-4.692, 0.262, -14.17], [-2.062, 0.974, -14.125], [-8.718, 1.692, -14.118], [-7.389, 4.681, -14.089], [-3.404, 3.301, -14.088], [-1.539, 2.578, -12.299], [0.0, 0.074, -12.292], [-3.098, 5.087, -12.277], [-7.651, 2.884, -12.254], [-4.602, 2.354, -12.228], [-6.194, 0.311, -12.223], [-1.534, 2.641, -10.408], [-0.003, 0.018, -10.4], [-3.074, 5.277, -10.4], [-7.685, 2.711, -10.373], [-4.615, 2.623, -10.369], [-6.16, 0.039, -10.363], [-4.621, 4.424, -9.783], [-1.53, 4.421, -9.779], [-3.065, 1.74, -9.772], [-9.22, 1.788, -9.774], [-7.695, 4.473, -9.753], [-6.16, 1.797, -9.725], [-1.534, 4.432, -7.888], [-3.071, 1.762, -7.885], [-4.618, 4.432, -7.888], [-9.224, 1.779, -7.882], [-7.692, 4.452, -7.868], [-6.156, 1.783, -7.852], [-3.075, 3.545, -7.255], [-1.533, 0.882, -7.249], [-4.613, 0.883, -7.246], [-9.226, 3.552, -7.243], [-6.154, 3.558, -7.235], [-7.693, 0.894, -7.232], [-9.227, 3.551, -5.35], [-1.536, 0.885, -5.354], [-6.152, 3.555, -5.346], [-7.691, 0.89, -5.343], [-3.075, 3.548, -5.358], [-4.612, 0.885, -5.352], [-7.69, 4.441, -4.721], [-9.228, 1.776, -4.722], [-4.612, 4.438, -4.724], [-6.151, 1.776, -4.723], [-1.538, 4.437, -4.725], [-3.074, 1.773, -4.726], [-7.69, 4.44, -2.836], [-9.227, 1.776, -2.836], [-4.614, 4.44, -2.836], [-6.152, 1.776, -2.836], [-1.538, 4.44, -2.836], [-3.076, 1.776, -2.836], [-6.152, 5.327, -2.205], [-7.69, 2.664, -2.205], [-3.076, 5.327, -2.205], [-4.614, 2.664, -2.205], [0.0, 0.0, -2.205], [-1.538, 2.664, -2.205], [-6.152, 5.327, -0.312], [-7.69, 2.664, -0.312], [-3.076, 5.327, -0.312], [-4.614, 2.664, -0.312], [0.0, 0.0, -0.312], [-1.538, 2.664, -0.312], [-7.69, 4.44, 0.312], [-9.227, 1.776, 0.312], [-4.614, 4.44, 0.312], [-6.152, 1.776, 0.312], [-1.538, 4.44, 0.312], [-3.076, 1.776, 0.312], [-7.69, 4.44, 2.199], [-9.227, 1.776, 2.199], [-4.614, 4.44, 2.199], [-6.152, 1.776, 2.199], [-1.538, 4.44, 2.199], [-3.076, 1.776, 2.199], [-9.227, 3.552, 2.83], [-1.538, 0.888, 2.83], [-6.152, 3.552, 2.83], [-7.69, 0.888, 2.83], [-3.076, 3.552, 2.83], [-4.614, 0.888, 2.83], [-9.226, 3.548, 4.729], [-1.535, 0.887, 4.724], [-6.15, 3.551, 4.727], [-7.687, 0.884, 4.727], [-3.073, 3.552, 4.725], [-4.612, 0.888, 4.722], [-7.69, 4.435, 5.355], [-9.223, 1.77, 5.352], [-4.611, 4.441, 5.343], [-6.15, 1.774, 5.347], [-1.534, 4.441, 5.35], [-3.073, 1.775, 5.342], [-3.071, 1.777, 7.23], [-4.61, 4.444, 7.234], [-6.148, 1.773, 7.239], [-9.218, 1.762, 7.244], [-1.533, 4.442, 7.242], [-7.689, 4.429, 7.251], [-4.607, 2.669, 7.85], [-6.152, 5.323, 7.86], [-1.524, 2.66, 7.858], [-3.071, 0.006, 7.86], [-7.688, 2.649, 7.885], [-9.223, 5.318, 7.893], [-1.514, 2.668, 9.733], [-4.594, 2.686, 9.737], [-6.149, 5.319, 9.746], [-7.681, 2.624, 9.768], [-3.064, 0.019, 9.766], [-9.223, 5.309, 9.791], [-3.037, 1.836, 10.362], [-6.118, 1.765, 10.365], [-4.601, 4.472, 10.362], [-7.675, 4.388, 10.406], [-1.547, 4.423, 10.397], [-0.028, 1.759, 10.495], [-7.597, 2.5, 12.287], [-4.613, 2.801, 12.291], [-6.138, 5.3, 12.27], [-9.236, 5.042, 12.293], [-3.218, 0.372, 12.372], [-2.082, 3.493, 12.734], [-6.831, 3.803, 14.43], [-5.504, 1.445, 14.442], [-0.219, 3.017, 14.495], [-4.19, 4.429, 14.5], [-8.151, 0.79, 14.463], [-2.884, 2.112, 14.612], [-1.563, 5.256, 14.589], [-8.808, 4.476, 16.747], [-7.487, 2.201, 16.743], [-6.184, 5.248, 16.725], [-2.227, 3.715, 16.797], [-0.881, 1.438, 16.786], [-4.88, 2.967, 16.754], [-3.57, 0.663, 16.791], [-0.242, 2.968, 19.021], [-8.152, 0.685, 19.012], [-6.844, 3.72, 19.012], [-2.888, 2.209, 19.017], [-1.577, 5.261, 19.024], [-5.517, 1.419, 19.022], [-4.216, 4.459, 19.014]]}}], "notes_on_the_results": {"notes": ["the chemical potentials given are in the middle of the range that the two crystals allow; the search could add or remove atoms at those, as if from a reservoir, and the interface energy includes what that gained; had the two crystals been their only source, with pure elements left over, the same cells would give about 2.2 J/m², or less if those elements reacted in turn"]}, "run_times": ["structure search with the learned potential PET-MAD, 4 runs (69 to 180 atoms): 350 to 842 s each on 16 vCPUs (AMD EPYC).", "r²SCAN relaxation in our DFT code, 4 runs (69 to 180 atoms): 83 to 345 s each on 16 vCPUs (AMD EPYC).", "r²SCAN single point in our DFT code (180 atoms): 955 s on 16 vCPUs (AMD EPYC).", "r²SCAN single point in our DFT code, 3 runs (69 to 155 atoms): 43 to 147 s each on 16 vCPUs (AMD EPYC)."]}